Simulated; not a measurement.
{"formula": "TiBr3", "space_group": "P6_3/mcm", "property": "magnetic ground state among collinear orders", "method": {"name": "r²SCAN+U+rVV10 (U = 1.4 eV on Ti)", "program": "dft", "known_error": "On oxides and halides with a U in our tests, it told rightly whether a magnet has a net moment or is an antiferromagnet in 158 of 184, missed measured ordered moments by 0.3 μB on average, and gave an order to 10 of 11 that really have none. Its competing phases and elements may have used one too. Put on one zero, their energies agreed within 0.13 meV per atom in nine of ten, but about one magnetic run in fifty ended in another state."}, "notes": ["The moments are spins alone, and a site's is that within a sphere whose radius is about 0.4 of its atom's shortest bond.", "In our tests on five chlorides and bromides, the gap in r²SCAN with a U was up to 1.5 eV too narrow.", "A U can give moments to a compound with one d electron that really has none, as it does the metal SrVO₃, and VO₂, whose ions really pair."], "caution": "Some of these results are doubtful; see the notes after them.", "values": {"magnetic_order": "antiferromagnetic", "kind_of_order_is_decided_in_this_method": true, "net_moment_μB_per_formula_unit": 0.0, "site_moments_μB": {"Ti": [0.8, -0.8]}, "list_of_orders": [{"order": "the ground state's order (spins opposed in all of the Ti–Ti pairs at 3.18 Å and 2/3 at 6.56 Å)", "energy_meV_per_magnetic_atom": -130}, {"order": "spins opposed in all of the Ti–Ti pairs at 3.18 Å and 1/3 at 6.56 Å", "energy_meV_per_magnetic_atom": -130}, {"order": "spins opposed in all of the Ti–Ti pairs at 3.18 Å and none at 6.56 Å", "energy_meV_per_magnetic_atom": -130}, {"order": "spins opposed in half of the Ti–Ti pairs at 3.18 Å and none at 6.56 Å", "energy_meV_per_magnetic_atom": -70}, {"order": "parallel spins", "energy_meV_per_magnetic_atom": 0}]}, "structure": {"cell": {"a": 6.584, "c": 6.174}, "sites": [["Ti", "2b", 0, 0, 0], ["Br", "6g", 0.315, 0, 0.25]], "relaxed_in": "r²SCAN+U+rVV10 (U = 1.4 eV on Ti)", "starting_structure": "a calculated one from the Materials Cloud three-dimensional crystals database, as copied in the data set Massive Atomic Diversity"}, "ground_state": {"method": "r²SCAN+U+rVV10", "program": "dft", "energy_above_hull_meV_per_atom": 20}, "notes_on_the_results": {"notes": ["By their coarse meshes of k-points, the list's energies can be several meV off.", "The crystal lies 20 meV per atom above another structure of this formula, a measured one (COD 1535702) in space group P-1.", "Spins are opposed in all of the Ti–Ti pairs at 3.09 Å. The spins form alternating (102) layers, 2.7 Å apart.", "This is the lowest state found from eight collinear starts. The list's distances and energies, per Ti, are from rougher runs with fewer k-points, on the structure relaxed from parallel spins. With the two compared states relaxed and with the full k-points, this state lies 150 meV per Ti below parallel spins. The list leaves out further states, from −70 up.", "The electrons with a U may settle in several states, and this is the lowest that a search found in this cell."]}}